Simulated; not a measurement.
{"formula": "Cs2AgNbS4", "space_group": "Fddd", "property": "relaxed structure and formation energy", "method": {"name": "r²SCAN+rVV10", "program": "dft", "known_error": "On compounds with a large volume per atom in our tests, it missed measured formation enthalpies by 0.06 eV per atom and volumes by 1.7% on average. Its competing phases and elements may have used any of our builds. Put on one zero, their energies agreed within 0.13 meV per atom in nine of ten, but about one magnetic run in fifty ended in another state."}, "notes": ["A learned potential took the relaxation's first steps, and DFT finished it. No distortion of lower symmetry was looked for, except any that an order of spins or orbitals brings, so the crystal may be unstable against one.", "The hull is built from a list of measured and predicted phases of these elements, in the same method. Most of those were relaxed by a learned potential and then loosely by DFT, which in a few left the potential's cell as it was.", "In our tests the cohesive energies of 22 transition metals missed by 0.4 eV per atom on average, and a compound carries its elements' errors in proportion.", "The formation energy is relative to bcc Cs, fcc Ag, bcc Nb and orthorhombic S₈.", "Our list of phases has no other structure of this formula, so none was compared.", "r²SCAN+rVV10 puts Cu's and Ag's filled d levels too high, so such a compound's gap is typically 0.6 to 1.1 eV too narrow, and can close."], "structure": {"origin_choice": 2, "cell": {"a": 5.934, "b": 14.034, "c": 24.375}, "sites": [["Cs", "16g", 0.125, 0.125, 0.4453], ["Ag", "8a", 0.125, 0.125, 0.125], ["Nb", "8b", 0.125, 0.125, 0.625], ["S", "32h", 0.0924, 0.2786, 0.9297]], "relaxed_in": "r²SCAN+rVV10", "before_relaxation": {"source": "a measured one from the Crystallography Open Database", "space_group": "Fddd", "origin_choice": 2, "cell": {"a": 5.947, "b": 14.09, "c": 24.605}, "sites": [["Cs", "16g", 0.125, 0.125, 0.4462], ["Ag", "8a", 0.125, 0.125, 0.125], ["Nb", "8b", 0.125, 0.125, 0.625], ["S", "32h", 0.0899, 0.2791, 0.929]]}}, "values": {"formation_energy_eV_per_atom": -1.233, "energy_above_hull_meV_per_atom": 0, "cohesive_energy_eV_per_atom": 4.21, "band_gap_eV": 2.5, "gap_is_direct": false, "least_direct_gap_eV": 2.59, "density_g_per_cm3": 3.89, "volume_Å3_per_atom": 31.71, "magnetic_order": "none", "dimensions_of_bonding": 3, "is_polar": false, "nearest_neighbours_Å": {"Nb–S": 2.3, "Ag–S": 2.53, "Cs–S": 3.53}, "neighbours": {"Cs": "8 S at 3.53 to 3.84 Å", "Ag": "4 S at 2.53 Å and 2 Nb at 2.97 Å [AgS₄ tetrahedron, angles 97 to 117°]", "Nb": "4 S at 2.30 Å and 2 Ag at 2.97 Å [NbS₄ tetrahedron]", "S": "1 Nb at 2.30 Å, 1 Ag at 2.53 Å (Nb–S–Ag 76°) and 4 Cs at 3.53 to 3.84 Å"}, "lowest_mixture_of_other_formulas": [{"formula": "Cs3NbS4", "space_group": "Pnma", "share_of_atoms": 0.5, "formation_energy_eV_per_atom": -1.522, "structure_is_from": "Alexandria"}, {"formula": "CsNbS3", "space_group": "Pnma", "share_of_atoms": 0.312, "formation_energy_eV_per_atom": -1.334, "structure_is_from": "Alexandria"}, {"formula": "Ag2S", "space_group": "P2_1/c", "share_of_atoms": 0.188, "formation_energy_eV_per_atom": -0.107, "structure_is_from": "the Materials Project"}], "energy_above_that_mixture_meV_per_atom": -35}, "measured": ["Measured at an unlisted temperature: a = 5.947 Å, b = 14.090 Å and c = 24.605 Å (Klepp and Gabl, European Journal of Solid State Inorganic Chemistry 34, 1119, 1997; COD 4027803). The relaxed volume is 1.5% smaller. In the measured cell, the relaxed fractional coordinates put every atom within 0.03 Å of its measured place.", "Measured: volume 32.21 Å³/atom (diffraction)."], "notes_on_the_results": {"notes": ["Through its 4 S, Ag shares edges with 2 Nb. Through its 4 S, Nb shares edges with 2 Ag. That count leaves out Cs.", "The relaxed crystal is itself among the listed phases, one from the Materials Project, and the Materials Project or the COD lists a sample in its space group.", "No moments survive from a start with parallel spins.", "The band gap is indirect, from a point near k = (0.51, 0, 0.05) to Γ. The least direct gap lies at a point near k = (0.49, 0.01, 0.02). Here k is in the reciprocal axes of the conventional cell."]}, "run_times": {"relaxation_and_ground_state": ["r²SCAN+rVV10 single point (16 atoms, 20 k-points, spin-polarised): 23 s on 4 vCPUs (AMD EPYC).", "r²SCAN+rVV10 single point (16 atoms, 80 k-points): 9 s on 16 vCPUs (AMD EPYC).", "r²SCAN+rVV10 relaxation (16 atoms, 20 k-points, 5 steps): 13 s on 16 vCPUs (AMD EPYC).", "r²SCAN+rVV10 single point with band energies, 4 runs (16 atoms, 20 k-points): from 8 s (bands at 15 k-points) to 16 s (bands at 29 k-points) on 16 vCPUs (AMD EPYC), summing to 50 s.", "Together these used 21 vCPU-minutes."]}}